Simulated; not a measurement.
{"formula": "LaYPd4Al2", "space_group": "P-6m2", "property": "optical response and colour of a metal", "method": {"name": "r²SCAN", "program": "dft", "known_error": "In our tests on 21 metals, its reflectance near 633 nm missed the measured one by 4 percentage points in the median, but by 19 to 28 in copper, TiN and AuAl₂, and in an earlier test by 38 in VN."}, "notes": ["The spectrum is that of independent particles, without local fields or spin–orbit coupling. The free electrons' damping isn't calculated, but taken as 0.1 eV. The transitions between bands are smeared by 0.1 eV, and their lifetimes, which would smooth peaks and dips, are left out.", "A reflectance is a flat surface's at normal incidence, and the colour is that of its mirror reflection in daylight. They and ε are means over polarisations. The film is free-standing and has that mean ε, and the sunlight is AM1.5G. The sphere is far smaller than the wavelength, and a value for a range is a mean over photon energy. The dip is the lowest clear local minimum from 390 to 750 nm, and its place is only rough.", "r²SCAN misplaces the f levels of La, so the transitions from or to them are unreliable.", "The lowest plasmon is taken as the first energy at which ε₁ rises through zero with an ε₂ under 2, or under 5 if that zero is sharp. The strongest peak of energy loss can lie far higher. Over 8 eV ε₁ often grazes zero, so the plasmon can be many eV wide, and another zero could have counted. Its energy hasn't been tested against measurement."], "structure": {"cell": {"a": 4.384, "c": 9.485}, "sites": [["La", "1a", 0, 0, 0], ["Y", "1d", "1/3", "2/3", 0.5], ["Pd", "2g", 0, 0, 0.3327], ["Pd", "2h", "1/3", "2/3", 0.1905], ["Al", "2i", "2/3", "1/3", 0.2637]], "relaxed_in": "r²SCAN", "starting_structure": "a calculated one from the Open Quantum Materials Database"}, "values": {"unscreened_plasma_energy_of_free_electrons_eV": 4.73, "least_unscreened_plasma_energy_over_polarisations_eV": 3.32, "polarisation_of_plasmon_and_onset": "across c", "lowest_plasmon_eV": 12.09, "interband_onset_eV": null, "reflectance_percent": {"450 nm": 38, "550 nm": 37, "633 nm": 61, "650 nm": 65}, "permittivity_at_633_nm": {"ε1": -5.8, "ε2": 7.4}, "dip_in_reflectance": {"wavelength_nm": 500, "reflectance_percent": 32}, "interband_ε2": {"0.5 eV": 97, "0.75 eV": 41, "1 eV": 26, "1.25 eV": 14, "1.5 eV": 11, "2 eV": 6.8, "3 eV": 9.8, "5 eV": 7.2}, "plasmonic_quality_−ε1/ε2_at_633_nm": 0.79, "colour_CIELAB": {"L*": 71, "a*": 18, "b*": 6, "C*": 19}, "sunlight_absorbed_by_an_opaque_piece_percent": 37, "daylight_through_a_10_nm_film_percent": 52, "width_of_hyperbolic_range_eV": 0.0, "absorption_of_a_small_sphere_in_water_um2_per_um3": {"400 to 700 nm": 26, "700 to 1350 nm": 4.9}, "mean_interband_ε2_from_800_to_2500_nm": 31}, "ground_state": {"method": "r²SCAN", "program": "dft", "energy_above_hull_meV_per_atom": 7, "magnetic_order": "none"}, "notes_on_the_results": {"notes": ["The free electrons' plasma energy is 4.73 eV (5.3 across c and 3.3 along c). The plasmon is given for light polarised across c, where the crystal conducts best. That polarisation's ε₁ first rises through zero at 2.33 eV, but with an ε₂ of 6.0 that is too damped to count as a plasmon. The lowest zero that is sharp, or has little loss, is the plasmon at 12.09 eV.", "Up to 8 eV, the mean ε₂ of the transitions between bands has local peaks of 11 at 3.4 eV and 7.2 at 5.0 eV. For light polarised across c, the ε₂ of the transitions between bands is already over 1 at 0.3 eV, the lowest energy that is looked at, so no onset is given. A clear window, in which it stays under 1 just above the plasmon, is looked for only where the plasmon lies under 5 eV.", "At 633 nm, depending on the polarisation, it reflects 63% across c and 58% along c, a contrast of 5 points.", "Between 0.5 and 5 eV, a small sphere of it in water absorbs with its most prominent peak at 2.15 eV, where its cross-section for each volume is 38 μm² per μm³ and ε is −2.5 + 5.2i for the polarisation that absorbs most. By 5 eV that cross-section has risen further, to 59. The sphere's plasmon needs ε₁ near −3.5 and a small ε₂.", "From 5.81 eV to 6.62 eV, ε₁ is negative for one polarisation and positive for another, and that is the widest of several such stretches. But to count as hyperbolic it has to be larger in size than ε₂ in both, and no such range is 0.05 eV wide. Within that stretch it comes nearest at 6.40 eV, where ε is −1.7 + 4.2i across c and 0.86 + 5.0i along c."]}, "run_times": {"this_property": ["r²SCAN single point with independent-particle optics (8 atoms, 500 k-points, 135 bands, k·p interpolation between the k-points): 95 s on 4 vCPUs (AMD EPYC)."]}}